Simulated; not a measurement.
{"formula": "Ti3NbIn2", "space_group": "Cmmm", "property": "electric field gradients and quadrupole couplings", "method": {"name": "r²SCAN", "program": "dft", "known_error": "In our tests on 74 crystals, 83 quadrupole couplings of various elements lay typically 10% from the measured ones, and within 25% four times in five, though small ones can be far off."}, "notes": ["The gradients are for atoms at rest. Vzz is the tensor's principal value of largest size. A coupling is the size of eQVzz/h, for the isotope's tabulated quadrupole moment Q (Stone, IAEA, INDC(NDS)-0833, 2021). A site's number counts its element's sites in the structure's order.", "Spin–orbit coupling is left out, which can move the gradients at and beside In. In our tests it moved some heavy elements' by next to nothing, and Bi's in Bi₂Se₃ by over half."], "caution": "Some of these results are doubtful; see the notes after them.", "structure": {"cell": {"a": 4.775, "b": 14.193, "c": 6.52}, "sites": [["Ti", "4k", 0, 0, 0.2409], ["Ti", "8n", 0, 0.3261, 0.2298], ["Nb", "4i", 0, 0.1626, 0], ["In", "2b", 0.5, 0, 0], ["In", "2c", 0.5, 0, 0.5], ["In", "4j", 0, 0.164, 0.5]], "relaxed_in": "r²SCAN", "starting_structure": "a calculated one from the Alexandria database"}, "values": {"sites": {"Ti1": {"Vzz_1e21_V_per_m2": 2.96, "asymmetry": 0.23, "isotope": "49Ti", "quadrupole_coupling_size_MHz": 17.7, "highest_NQR_line_MHz": 3.77}, "Ti2": {"Vzz_1e21_V_per_m2": -1.46, "asymmetry": 0.52, "isotope": "49Ti", "quadrupole_coupling_size_MHz": 8.7, "highest_NQR_line_MHz": 1.81}, "Nb": {"Vzz_1e21_V_per_m2": 4.5, "asymmetry": 0.61, "isotope": "93Nb", "quadrupole_coupling_size_MHz": 34.8, "highest_NQR_line_MHz": 5.62}, "In1": {"Vzz_1e21_V_per_m2": 11.1, "asymmetry": 0.04, "Vzz_axis": "along c", "isotope": "115In", "quadrupole_coupling_size_MHz": 208, "highest_NQR_line_MHz": 34.6}, "In2": {"Vzz_1e21_V_per_m2": 4.21, "asymmetry": 0.71, "Vzz_axis": "along b", "isotope": "115In", "quadrupole_coupling_size_MHz": 78.6, "highest_NQR_line_MHz": 12.5}, "In3": {"Vzz_1e21_V_per_m2": -10.3, "asymmetry": 0.63, "Vzz_axis": "along c", "isotope": "115In", "quadrupole_coupling_size_MHz": 193, "highest_NQR_line_MHz": 31.1}}}, "ground_state": {"method": "r²SCAN", "program": "dft", "energy_above_hull_meV_per_atom": 0, "magnetic_order": "none"}, "notes_on_the_results": {"notes": ["By Löwdin's projections, In1's p orbital along the axis of Vzz holds 0.78 electrons, and the two across it 0.97 each on average; In2's p orbital along the axis of Vzz holds 0.82 electrons, and the two across it 0.85 each on average; In3's p orbital along the axis of Vzz holds 0.99 electrons, and the two across it 0.83 each on average. These counts move charge from anions to cations, so they compare only between sites with like neighbours, and to about 0.03 electron. In our tests an imbalance of under 0.2 electron followed the gradient poorly.", "At Ti1, Ti2 and Nb, a coarser mesh of k-points may change the gradient by up to a quarter, or by 0.04 × 10²¹ V/m² where it is small."]}, "run_times": {"this_property": ["r²SCAN single point with electric field gradients (12 atoms, 900 k-points): 20 s on 16 vCPUs (AMD EPYC).", "r²SCAN single point with electric field gradients (12 atoms, 384 k-points): 33 s on 4 vCPUs (AMD EPYC).", "r²SCAN single point (12 atoms, 384 k-points): 31 s on 4 vCPUs (AMD EPYC).", "Together these used 9.6 vCPU-minutes."]}}